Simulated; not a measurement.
{"formula": "Ag2SO3", "space_group": "P2_1/c", "property": "point defect", "of": {"defect": "Na on Ag's site", "site": ["Ag", "4e", 0.069, 0.0217, 0.2027]}, "method": {"name": "HSE06 supercell at one k-point, with the atoms held where r²SCAN left them after a search in PBEsol, and corrected for its size", "program": "VASP 6.6.1, with our DFT code for the band gap and the permittivities, and pydefect 0.10.1 for the correction"}, "notes": ["An electron that might trap itself beside it wasn't sought. This Na has its usual valence at a charge of 0, so at −2 the last electrons may be trapped on the host's atoms beside it. Only the nearest neighbours are listed, so longer bonds may be left out.", "The remaining notes are on the crystal's structure and ground state.", "r²SCAN puts Cu's and Ag's filled d levels too high, so such a compound's gap is typically 0.8 to 1.5 eV too narrow, and can close."], "caution": "Some of these results are doubtful; see the notes after them.", "values": {"host_band_gap_eV": 3.51, "stable_charges": [0, -2], "further_charges_may_be_stable": true, "transition_levels": [{"charges": "0/-2", "above_valence_band_eV": 3.06, "below_conduction_band_eV": 0.45}]}, "structure": {"cell": {"a": 4.603, "b": 8.01, "c": 10.276, "beta": 111.88}, "sites": [["Ag", "4e", 0.069, 0.0217, 0.2027], ["Ag", "4e", 0.3652, 0.1129, 0.5641], ["S", "4e", 0.313, 0.7076, 0.6201], ["O", "4e", 0.1644, 0.6238, 0.1281], ["O", "4e", 0.3086, 0.6944, 0.4721], ["O", "4e", 0.3462, 0.2196, 0.784]], "relaxed_in": "r²SCAN", "starting_structure": "a measured one from the Crystallography Open Database"}, "ground_state": {"method": "r²SCAN", "program": "our DFT code", "energy_above_hull_meV_per_atom": 97, "magnetic_order": "none"}, "notes_on_the_results": {"notes": ["Charges from +2 to −2 were calculated, in a supercell of 96 atoms whose images lie 12.2 Å apart. There, at one mean-value k-point, away from Γ, VASP relaxed 17 defect structures with PBEsol, and then, with r²SCAN, the best at each charge that the defect held. A relaxation stops, often at its first step in the second functional, once it is predicted to gain under 4 meV more in the first or 8 meV in the second, and that gain is counted. One that runs out of steps may have up to 50 meV left. The size correction (after Kumagai and Oba) uses a static permittivity of 8.4 to 11.1 by axis. Of two sites it is on the one that is lowest at a charge of 0, by 0.18 eV in PBEsol. Its other charges were started only there, and on another site its levels may differ.", "VASP then ran HSE06 on four of the defect's structures and on the perfect cell, with the atoms held. Those are the states that were stable in r²SCAN or might become so, and the hybrid hasn't tested any other charge. The valence-band top is the perfect cell's highest level, moved by r²SCAN's step from its k-point to the true top, and the gap of 3.5 eV is HSE06's by our DFT code.", "The study in r²SCAN has these doubts. A hole traps itself beside it by 0.23 eV, and in the perfect crystal by perhaps 0.26 eV, so the defect hardly binds it, and the energy and levels at a charge of +1 aren't counted. The hybrid ran only on its structures, so a level beside a charge of +1 isn't settled here either.", "As the Fermi level rises through the gap, the defect's charge goes from 0 to −2. (0/−2) lies 3.06 eV above the valence-band top and 0.45 eV below the conduction-band bottom. It takes more than one electron at once (negative U), and there the charge −1 lies 0.13 eV higher. No positive state was found to be stable in the gap (though the crossing (+1/0) lies only 0.13 eV inside the valence band).", "Counting from the valence-band top, the study from r²SCAN's energies, in the same gap, has (+1/0) at 0.23 eV; (0/−2) at 2.94 eV. That study's energy at a charge of +1 isn't plain r²SCAN's, whose self-interaction tends to spread a carrier. The trapped hole's energy is taken from its orbital, as calculated in the same structure without that carrier. Not all of that study's levels are settled.", "At a charge of 0, it has 4 O at 2.26 to 2.42 Å, where Ag had 4 O at 2.41 to 2.76 Å and 1 S at 2.46 Å (of which 1 S is now 2.87 Å away), and lies 0.5 Å off the site. At a charge of −2, it has 4 O at 2.26 to 2.32 Å, where Ag had 4 O at 2.41 to 2.76 Å and 1 S at 2.46 Å (of which 1 S is now 2.98 Å away), and lies 0.5 Å off the site.", "At a charge of 0, HSE06 leaves a force of 0.7 eV/Å, net of any in the perfect cell, on an atom, so that state might gain up to some tenths of an eV by relaxing.", "In the study in r²SCAN, the last electron at a charge of −2 is bound hardly more deeply, if at all, than one that traps itself in the perfect crystal, which gains perhaps 0.56 eV with its self-interaction avoided. So it may belong or pass to the host, and that charge may not be stable. HSE06 often makes so wide a gap too narrow, by a few tenths of an eV or, in the widest, by over 2 eV, so levels may lie further from one edge or both than is given, and one just inside the true gap may be missed."], "on_the_method": {"known_error": "This sort of defect wasn't checked systematically, but donors' levels deeper than 0.1 eV were 0.3 eV from measured ones on average, and anion vacancies' 0.5 eV."}}, "run_times": {"this_property": ["Our DFT code, r²SCAN single point (24 atoms, 36 k-points): 14 s on 4 vCPUs (AMD EPYC).", "Our DFT code, HSE06 single point with band energies (24 atoms, 45 k-points, bands at 3 k-points): 5.0 min on 16 vCPUs (AMD EPYC).", "Our DFT code, r²SCAN single point with band energies (24 atoms, 64 k-points, bands at 4 k-points): 10 s on 16 vCPUs (AMD EPYC).", "Our DFT code, r²SCAN DFPT Γ-point phonons, permittivity and Born charges with their ground state (24 atoms, 54 k-points, further k-points of its own for the field's response): 6 s on one H100 GPU.", "pydefect, finite-size charge corrections, 20 runs: 2 to 4 s each on 4 vCPUs, summing to 54 s.", "Its runs, timed or not, include those on the perfect crystal, and the semilocal search for the defect's structures."]}}